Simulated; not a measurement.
{"material": "amorphous La₂Si₂O₇", "defect": "interstitial Cu", "method": "These results are calculated by density functional theory, in the hybrid HSE06 unless a key names another functional. The film is modelled by 6 periodic cells, with no surface, which were chosen from 8 for a low energy, a wide gap and few dangling bonds. First the learned potential PET-MAD-S 1.6 quenched them from the melt at about 70 K/ps, with springs to keep hot anions from pairing. r²SCAN then aged each by keeping whichever of over 100 local disturbances lowered it, and r²SCAN+rVV10 relaxed it to zero stress. Plain r²SCAN then relaxed its atoms once more. Each site is a random hollow of a cell. The film only relaxes about the defect, and isn't melted or annealed with it, so an impurity that was there during growth may be bonded otherwise. The search can move the defect by a bond or more, and to another place at each charge. Our plane-wave PAW DFT code relaxed each charge at fixed volume and spin, first in r²SCAN (500 eV) from distorted starts and from the neighbouring charges' structures, and then in HSE06 (450 eV) from the best of those, at Γ. Spin–orbit coupling and zero-point motion are left out. Charged cells have Kumagai and Oba's correction, and vertical levels that of Gake et al., both in our own code, with the film's dielectric constants from perturbation theory in r²SCAN, at Γ in one to three of its cells.", "known_error": "In our tests, mostly on vacancies, H and main-group guests in oxides and nitrides, a site's thermodynamic level in HSE06 moved by 0.05 eV in VASP at the same structures (root mean square), by 0.2 in a cell four times as large, and by 0.2 with 60% more starts, which moved a mean of six sites by 0.1. Most hardly moved, and a few by 1 eV or more. Those starts moved HSE06's vertical levels by 0.4 eV, and formation energies in both HSE06 and r²SCAN by 0.2, apart from two sites in Si₃N₄. Where we compared them, HSE06's gaps of such cells lay from about 1.5 eV under measured ones (SiO₂ and AlN) to about 1 over (Nb₂O₅), so whether a level near an edge is in a real film's gap isn't settled.", "check_against_measurements": "In HSE06, eleven vertical levels in amorphous oxides were 0.9 eV from measured absorption, photoemission and detrapping energies (root mean square), which misses our bar of 0.6, though an absorption also has the attraction that these leave out. The error in a change was 1.2 eV, against 2.1 for predicting none. HSE06's thermodynamic levels in two silicate glasses failed against redox potentials in melts: under 80% of pairs were in order, and changes were worse than predicting none. A melt compensates each charge and these cells don't, and the errors follow the defect's charge, by about 1 eV for each unit.", "definitions": "A level is the Fermi level at which two relaxed charges are equal in energy, whatever barrier lies between them. A vertical level keeps the atoms of its first charge, and has no attraction between electron and hole. Each method's edges are its own highest filled and lowest empty levels of the same cell with nothing added. They can be tail states, and they and the film's own traps can lie on the miscoordinated atoms that a fast quench leaves. U is the level at which a charge gains an electron less that at which it loses one. It is given only at sites where every carrier is on or beside the defect, and the spin on the Cu changes in both steps with no bond between anions made or broken, so its mean needn't be the difference of the mean levels. A carrier counts as spread if under about half of it lies in a sphere of 15 atoms' volume. So small a cell can't hold a shallow, hydrogen-like state. A state with no unpaired electron is spin-restricted. Each method has its own state of each charge, which is the lowest that it found, except that one with a spread carrier has to be 0.7 eV lower to count, and one with a carrier trapped elsewhere 0.5 eV. Charges that weren't tried can be lower, as the film itself can trap further carriers. A bond is any contact within 0.45 Å of the covalent radii's sum that no third atom bridges at over 80°. Formation energies have the Fermi level at the method's own valence edge, and exchange atoms with fcc Cu. They leave out what the glass itself gained, where undoing the defect shows a gain. If the Cu held all the change, its formal valence would be the charge. An atom's spin or share is that in its Voronoi cell.", "charges_tried": ["+3", "+2", "+1", "0", "−1"], "site": "3 of 6", "place_angstrom": [4.88, 7.76, 7.8], "the_host_cells_atoms_by_number_of_bonds_in_r2scan": {"La": {"6": 5, "7": 5, "8": 8, "9": 2}, "O": {"2": 6, "3": 41, "4": 23}, "Si": {"4": 20}}, "structure_before_relaxing_made_from_the_r2scan_host": {"lattice_angstrom": [[11.81, 0.289, 0.08], [0.31, 12.136, 0.123], [0.08, 0.119, 11.095]], "positions_angstrom": {"La1": [2.9, 0.61, 9.01], "La2": [9.07, 11.28, 7.89], "La3": [2.31, 6.81, 6.13], "La4": [4.66, 9.2, 4.37], "La5": [11.25, 7.56, 8.66], "La6": [0.6, 5.82, 1.47], "La7": [6.81, 10.69, 10.8], "La8": [9.57, 10.45, 2.65], "La9": [7.9, 5.48, 3.85], "La10": [0.97, 10.53, 6.26], "La11": [8.56, 6.99, 11.6], "La12": [9.14, 1.71, 4.58], "La13": [5.06, 5.18, 8.79], "La14": [9.19, 1.2, 11.03], "La15": [0.87, 11.96, 1.95], "La16": [0.75, 3.51, 7.18], "La17": [2.43, 9.13, 9.3], "La18": [5.68, 0.38, 2.59], "La19": [8.43, 3.97, 7.58], "La20": [3.41, 3.12, 1.04], "O21": [3.61, 7.03, 4.22], "O22": [7.1, 0.71, 9.63], "O23": [8.94, 7.86, 9.38], "O24": [3.94, 8.6, 0.26], "O25": [1.64, 11.87, 4.22], "O26": [6.65, 7.6, 4.76], "O27": [5.0, 1.09, 6.69], "O28": [6.82, 0.6, 4.6], "O29": [8.92, 9.14, 4.76], "O30": [3.34, 6.92, 8.65], "O31": [2.51, 10.79, 0.04], "O32": [4.67, 9.29, 6.69], "O33": [6.91, 8.97, 8.21], "O34": [2.03, 9.01, 4.79], "O35": [6.86, 9.89, 3.4], "O36": [3.17, 5.23, 2.19], "O37": [11.98, 10.16, 3.12], "O38": [2.94, 4.69, 10.07], "O39": [4.77, 1.83, 10.42], "O40": [10.56, 5.8, 10.9], "O41": [9.24, 3.58, 9.91], "O42": [4.37, 11.6, 4.32], "O43": [10.91, 11.25, 0.69], "O44": [5.34, 5.19, 3.84], "O45": [10.7, 5.78, 3.21], "O46": [1.29, 7.5, 2.7], "O47": [10.44, 9.49, 6.88], "O48": [10.03, 0.85, 8.82], "O49": [5.5, 2.84, 2.14], "O50": [9.65, 4.89, 5.37], "O51": [5.05, 7.22, 2.17], "O52": [1.03, 3.55, 1.19], "O53": [6.73, 11.1, 6.85], "O54": [10.39, 2.67, 6.82], "O55": [5.1, 10.7, 8.98], "O56": [7.32, 4.92, 1.54], "O57": [7.09, 2.51, 0.25], "O58": [8.72, 7.52, 6.82], "O59": [2.34, 10.97, 8.01], "O60": [1.3, 5.56, 8.09], "O61": [6.45, 3.23, 8.85], "O62": [10.83, 12.27, 6.54], "O63": [1.3, 6.91, 10.31], "O64": [0.58, 4.98, 5.29], "O65": [9.18, 10.7, 10.1], "O66": [11.88, 3.7, 9.9], "O67": [11.14, 1.9, 0.81], "O68": [4.91, 10.83, 1.3], "O69": [2.7, 1.45, 5.34], "O70": [0.65, 1.19, 7.76], "O71": [4.4, 5.44, 6.44], "O72": [7.17, 6.17, 8.38], "O73": [11.66, 9.65, 9.78], "O74": [9.96, 8.83, 0.77], "O75": [7.87, 11.76, 1.43], "O76": [10.86, 7.32, 5.41], "O77": [6.65, 8.42, 11.42], "O78": [1.23, 8.38, 7.42], "O79": [2.95, 1.18, 2.58], "O80": [3.14, 2.72, 7.54], "O81": [4.57, 3.16, 5.2], "O82": [2.78, 9.71, 2.43], "O83": [7.78, 1.22, 6.79], "O84": [5.24, 6.3, 10.8], "O85": [10.06, 0.36, 3.17], "O86": [8.05, 2.83, 2.81], "O87": [6.83, 4.41, 5.77], "O88": [8.32, 7.65, 2.77], "O89": [1.84, 1.67, 10.84], "O90": [10.46, 5.19, 8.32], "Si91": [5.71, 10.0, 7.66], "Si92": [2.77, 0.45, 4.03], "Si93": [7.58, 8.55, 3.9], "Si94": [3.86, 2.16, 6.22], "Si95": [6.98, 3.34, 1.68], "Si96": [10.54, 10.11, 10.84], "Si97": [2.23, 5.96, 9.38], "Si98": [3.55, 10.04, 1.01], "Si99": [6.31, 2.08, 9.98], "Si100": [10.89, 1.29, 7.54], "Si101": [7.85, 7.6, 8.21], "Si102": [5.18, 7.51, 0.56], "Si103": [0.5, 2.51, 0.08], "Si104": [10.47, 4.58, 9.84], "Si105": [1.49, 8.96, 3.25], "Si106": [4.2, 6.11, 3.05], "Si107": [10.94, 5.74, 4.8], "Si108": [9.76, 8.39, 5.94], "Si109": [5.27, 4.61, 5.38], "Si110": [6.45, 0.54, 6.17], "Cu111": [4.88, 7.76, 7.8]}}, "gap_in_hse06_ev": 5.94, "gap_in_r2scan_ev": 4.68, "levels": [{"charges": "+3/+2", "above_valence_edge_in_hse06_ev": 0.56, "below_conduction_edge_in_hse06_ev": 5.38, "above_valence_edge_in_r2scan_ev": -0.54, "notes_on_hse06": ["Here a carrier lies mainly on the film's atoms beyond the defect's first neighbours at charge +3, in a trap that the film has anyway or that the defect made."]}, {"charges": "+2/+1", "above_valence_edge_in_hse06_ev": 2.27, "below_conduction_edge_in_hse06_ev": 3.67, "above_valence_edge_in_r2scan_ev": 1.43}, {"charges": "+1/0", "above_valence_edge_in_hse06_ev": 4.99, "below_conduction_edge_in_hse06_ev": 0.95, "above_valence_edge_in_r2scan_ev": 4.11}, {"charges": "0/−1", "above_valence_edge_in_hse06_ev": 3.24, "below_conduction_edge_in_hse06_ev": 2.7, "above_valence_edge_in_r2scan_ev": 2.49}, {"charges": "+1/−1", "above_valence_edge_in_hse06_ev": 4.11, "below_conduction_edge_in_hse06_ev": 1.82, "above_valence_edge_in_r2scan_ev": 3.3}], "vertical_levels": [{"from_charge": "+2", "to_charge": "+1", "above_valence_edge_in_hse06_ev": 3.92, "below_conduction_edge_in_hse06_ev": 2.02}, {"from_charge": "+1", "to_charge": "+2", "above_valence_edge_in_hse06_ev": 0.62, "below_conduction_edge_in_hse06_ev": 5.32}, {"from_charge": "0", "to_charge": "+1", "above_valence_edge_in_hse06_ev": 1.24, "below_conduction_edge_in_hse06_ev": 4.7}, {"from_charge": "0", "to_charge": "−1", "above_valence_edge_in_hse06_ev": 4.55, "below_conduction_edge_in_hse06_ev": 1.39}, {"from_charge": "−1", "to_charge": "0", "above_valence_edge_in_hse06_ev": 2.0, "below_conduction_edge_in_hse06_ev": 3.94}], "u_by_charge_in_hse06_ev": {"+1": 2.71, "0": -1.74}, "states_in_hse06": [{"charge": "+3", "unpaired_electrons": 2, "carriers": "some trapped elsewhere in the film", "lowest_of_the_charges_tried_at_fermi_levels": "below 0.56 eV", "formation_energy_in_r2scan_ev": -2.24, "correction_included_in_hse06_ev": 1.42, "bonds_of_the_added_Cu": "O at 1.86, O at 1.92, O at 1.98, O at 2.31 Å", "atoms_with_most_spin": [{"atom": "O59", "spin": 0.87, "from_the_added_atom_angstrom": 5.0, "bonds": "La at 2.46, La at 2.48, La at 2.51 Å"}, {"atom": "Cu111", "spin": 0.78}, {"atom": "O70", "spin": 0.1, "from_the_added_atom_angstrom": 7.4, "bonds": "Si at 1.62, La at 2.50, La at 2.62 Å"}], "other_minima": [{"uncorrected_energy_over_this_in_hse06_ev": 0.7, "unpaired_electrons": 0, "carriers": "on or beside the defect"}, {"uncorrected_energy_over_this_in_hse06_ev": 0.84, "unpaired_electrons": 0, "carriers": "on or beside the defect"}], "unpaired_electrons_tried_in_either_method": [0, 2], "starts": {"HSE06": 3, "r²SCAN": 20}, "largest_force_ev_per_angstrom": 0.045, "relaxed_positions_of_atoms_that_moved_over_0.15_angstrom": {"La1": [2.91, 0.78, 9.16], "La3": [1.77, 6.9, 5.66], "La4": [4.6, 9.37, 4.15], "La5": [11.37, 7.69, 8.7], "La6": [0.55, 5.96, 1.37], "La8": [9.32, 10.53, 2.8], "La9": [8.23, 5.05, 3.5], "La10": [0.77, 10.56, 5.97], "La11": [8.42, 7.01, 11.5], "La12": [9.0, 1.74, 4.72], "La13": [5.25, 5.07, 9.14], "La15": [0.58, 12.05, 2.15], "La17": [2.76, 9.13, 9.0], "La18": [5.56, 0.51, 2.54], "La19": [8.53, 4.17, 7.58], "La20": [3.39, 3.3, 1.11], "O21": [3.82, 6.87, 4.67], "O22": [6.98, 0.56, 9.54], "O23": [9.08, 8.09, 9.38], "O24": [3.78, 8.54, 0.29], "O25": [1.63, 12.06, 4.23], "O26": [6.37, 7.87, 5.04], "O29": [8.89, 8.79, 4.67], "O30": [3.69, 6.86, 8.38], "O31": [2.67, 10.79, -0.35], "O32": [4.67, 9.1, 6.74], "O34": [2.18, 9.14, 4.62], "O35": [6.91, 9.71, 3.31], "O36": [3.26, 5.2, 2.55], "O37": [11.82, 10.18, 3.47], "O38": [2.98, 4.73, 9.85], "O39": [4.75, 1.97, 10.27], "O41": [9.27, 3.72, 9.87], "O43": [10.77, 11.22, 0.88], "O44": [5.65, 5.25, 3.92], "O46": [1.19, 7.48, 2.93], "O47": [10.34, 9.4, 6.79], "O49": [5.53, 2.88, 1.99], "O50": [9.73, 4.73, 5.34], "O51": [4.84, 7.37, 2.39], "O52": [0.99, 3.74, 1.18], "O53": [6.61, 11.03, 6.75], "O54": [10.4, 2.67, 7.0], "O55": [5.03, 10.53, 8.93], "O56": [7.39, 4.82, 1.25], "O57": [7.09, 2.41, 0.06], "O58": [8.71, 7.32, 6.88], "O59": [2.44, 11.22, 7.65], "O60": [1.47, 5.67, 7.79], "O61": [6.58, 3.15, 8.69], "O63": [1.57, 7.04, 10.01], "O64": [0.6, 4.83, 5.19], "O65": [9.09, 10.76, 10.23], "O68": [4.75, 10.74, 1.42], "O69": [2.75, 1.66, 5.27], "O71": [5.68, 5.48, 6.66], "O72": [7.32, 6.28, 8.86], "O73": [11.53, 9.58, 10.01], "O74": [9.69, 8.87, 0.97], "O75": [7.72, 11.79, 1.46], "O76": [10.9, 7.17, 5.47], "O77": [6.46, 8.34, 11.45], "O78": [1.28, 8.55, 7.28], "O79": [3.05, 1.34, 2.59], "O81": [4.52, 3.48, 5.44], "O82": [2.33, 9.86, 2.12], "O83": [7.79, 1.0, 6.73], "O84": [5.0, 6.16, 11.16], "O85": [10.0, 0.38, 3.31], "O86": [8.1, 2.74, 2.57], "O87": [7.22, 3.8, 5.37], "O88": [7.91, 7.24, 2.85], "O89": [1.88, 1.82, 10.94], "O90": [10.59, 5.31, 8.33], "Si92": [2.77, 0.62, 4.02], "Si93": [7.44, 8.33, 3.94], "Si95": [7.01, 3.26, 1.46], "Si96": [10.38, 10.09, 11.0], "Si97": [2.42, 6.01, 9.07], "Si98": [3.4, 10.05, 0.87], "Si99": [6.31, 2.01, 9.81], "Si101": [7.97, 7.64, 8.32], "Si102": [5.0, 7.47, 0.74], "Si105": [1.36, 9.04, 3.2], "Si106": [4.32, 6.09, 3.33], "Si108": [9.71, 8.21, 5.94], "Si109": [5.76, 4.48, 5.38], "Cu111": [5.18, 7.26, 6.49]}}, {"charge": "+2", "unpaired_electrons": 1, "carriers": "on or beside the defect", "lowest_of_the_charges_tried_at_fermi_levels": "above 0.56 eV and below 2.27 eV", "formation_energy_in_r2scan_ev": -2.78, "correction_included_in_hse06_ev": 0.77, "bonds_of_the_added_Cu": "O at 1.85, O at 1.91, O at 1.99, O at 2.36, O at 2.40 Å", "atoms_with_most_spin": [{"atom": "Cu111", "spin": 0.78}], "unpaired_electrons_tried_in_either_method": [1], "starts": {"HSE06": 2, "r²SCAN": 16}, "largest_force_ev_per_angstrom": 0.008, "relaxed_positions_of_atoms_that_moved_over_0.15_angstrom": {"La1": [2.77, 0.72, 9.08], "La3": [1.74, 6.97, 5.66], "La4": [4.59, 9.32, 4.12], "La5": [11.41, 7.71, 8.74], "La6": [0.69, 5.95, 1.38], "La7": [6.8, 10.58, 10.91], "La8": [9.35, 10.53, 2.82], "La9": [8.21, 5.06, 3.52], "La10": [1.09, 10.74, 6.24], "La12": [9.01, 1.74, 4.71], "La13": [5.2, 4.97, 9.1], "La15": [0.6, 12.03, 2.07], "La17": [2.89, 9.15, 9.0], "La19": [8.53, 4.19, 7.57], "O21": [3.78, 6.89, 4.61], "O22": [6.91, 0.56, 9.59], "O23": [9.07, 7.95, 9.4], "O25": [1.64, 12.01, 4.16], "O26": [6.38, 7.77, 5.03], "O29": [8.87, 8.82, 4.75], "O30": [3.71, 6.81, 8.37], "O31": [2.69, 10.79, -0.26], "O32": [4.73, 9.05, 6.73], "O33": [7.1, 8.9, 8.03], "O34": [2.1, 9.2, 4.67], "O35": [6.89, 9.7, 3.36], "O36": [3.21, 5.21, 2.48], "O37": [11.82, 10.16, 3.18], "O38": [2.94, 4.69, 9.83], "O39": [4.72, 2.1, 10.23], "O40": [10.69, 5.93, 10.91], "O41": [9.26, 3.78, 9.89], "O43": [10.72, 11.28, 0.83], "O44": [5.59, 5.21, 3.88], "O46": [1.23, 7.47, 3.0], "O47": [10.32, 9.32, 6.9], "O50": [9.76, 4.74, 5.29], "O51": [4.87, 7.31, 2.36], "O52": [1.0, 3.71, 1.18], "O53": [6.63, 11.0, 6.73], "O55": [5.2, 10.4, 8.98], "O56": [7.37, 4.84, 1.28], "O57": [7.07, 2.44, 0.06], "O58": [8.76, 7.19, 6.86], "O59": [2.56, 11.08, 7.87], "O60": [1.45, 5.7, 7.8], "O61": [6.62, 3.12, 8.66], "O63": [1.6, 7.02, 10.06], "O64": [0.61, 4.85, 5.16], "O68": [4.83, 10.71, 1.42], "O71": [5.52, 5.39, 6.62], "O72": [7.26, 6.21, 8.75], "O73": [11.52, 9.57, 10.06], "O74": [9.61, 8.94, 0.96], "O76": [10.91, 7.18, 5.41], "O77": [6.52, 8.25, 11.43], "O78": [1.3, 8.55, 7.32], "O79": [3.09, 1.32, 2.58], "O81": [4.54, 3.34, 5.32], "O82": [2.51, 9.77, 2.21], "O83": [7.8, 0.98, 6.72], "O84": [4.97, 6.11, 11.12], "O86": [8.08, 2.75, 2.57], "O87": [7.21, 3.83, 5.37], "O88": [7.98, 7.27, 2.89], "O89": [1.81, 1.74, 10.97], "O90": [10.62, 5.3, 8.32], "Si91": [5.83, 9.87, 7.61], "Si93": [7.46, 8.33, 3.99], "Si95": [6.99, 3.28, 1.47], "Si96": [10.35, 10.12, 10.99], "Si97": [2.43, 6.01, 9.08], "Si99": [6.28, 2.02, 9.8], "Si101": [8.0, 7.55, 8.29], "Si102": [5.04, 7.41, 0.7], "Si106": [4.28, 6.07, 3.29], "Si107": [10.98, 5.62, 4.71], "Si108": [9.73, 8.17, 5.97], "Si109": [5.71, 4.43, 5.34], "Cu111": [5.16, 7.2, 6.49]}}, {"charge": "+1", "unpaired_electrons": 0, "carriers": "on or beside the defect", "lowest_of_the_charges_tried_at_fermi_levels": "above 2.27 eV and below 4.11 eV", "formation_energy_in_r2scan_ev": -1.35, "correction_included_in_hse06_ev": 0.27, "bonds_of_the_added_Cu": "O at 1.90, O at 1.90, O at 2.38 Å", "other_minima": [{"uncorrected_energy_over_this_in_hse06_ev": 0.23, "unpaired_electrons": 0}], "unpaired_electrons_tried_in_either_method": [0, 2], "starts": {"HSE06": 2, "r²SCAN": 17}, "largest_force_ev_per_angstrom": 0.039, "relaxed_positions_of_atoms_that_moved_over_0.15_angstrom": {"La3": [1.91, 6.86, 5.81], "La4": [4.67, 9.26, 4.17], "O27": [5.11, 1.22, 6.56], "O30": [3.4, 6.97, 8.81], "O32": [4.92, 9.32, 6.6], "O33": [7.08, 9.1, 8.19], "O46": [1.16, 7.39, 3.04], "O53": [6.82, 11.21, 6.81], "O64": [0.51, 4.85, 5.3], "O71": [4.52, 5.6, 6.48], "O72": [7.07, 6.29, 8.34], "O81": [4.33, 3.35, 5.25], "O82": [2.74, 9.54, 2.36], "O84": [5.24, 6.21, 10.92], "Si91": [5.86, 10.1, 7.63], "Si110": [6.54, 0.63, 6.08], "Cu111": [5.03, 7.42, 6.56]}}, {"charge": "0", "unpaired_electrons": 1, "carriers": "on or beside the defect", "formation_energy_in_r2scan_ev": 2.76, "bonds_of_the_added_Cu": "O at 2.01, O at 2.06, O at 2.12, Si at 2.29 Å", "atoms_with_most_spin": [{"atom": "Cu111", "spin": 0.41}, {"atom": "Si101", "spin": 0.26, "from_the_added_atom_angstrom": 2.3, "bonds": "O at 1.62, O at 1.62, O at 1.66, Cu at 2.29 Å"}], "unpaired_electrons_tried_in_either_method": [1], "starts": {"HSE06": 1, "r²SCAN": 18}, "largest_force_ev_per_angstrom": 0.052, "relaxed_positions_of_atoms_that_moved_over_0.15_angstrom": {"La1": [2.73, 0.56, 9.01], "La2": [8.94, 11.27, 7.81], "La7": [6.75, 10.82, 10.65], "La9": [7.99, 5.35, 3.81], "La11": [8.35, 7.02, 11.51], "La12": [9.33, 1.78, 4.49], "La13": [5.21, 5.35, 8.94], "La17": [2.2, 9.07, 9.4], "La19": [8.42, 3.74, 7.6], "O23": [8.81, 7.88, 9.29], "O26": [6.53, 7.72, 4.88], "O27": [5.26, 1.75, 6.15], "O28": [7.07, 0.71, 4.36], "O32": [4.89, 9.52, 6.69], "O33": [7.02, 9.85, 8.39], "O38": [3.11, 4.73, 10.12], "O39": [4.86, 1.71, 10.66], "O44": [5.41, 5.33, 3.88], "O51": [4.97, 7.35, 2.2], "O53": [6.6, 11.55, 6.66], "O55": [4.93, 11.25, 8.82], "O58": [8.84, 7.29, 6.79], "O59": [2.17, 10.83, 8.03], "O60": [1.44, 5.44, 8.07], "O61": [6.31, 3.27, 8.98], "O63": [1.24, 6.77, 10.29], "O69": [2.83, 1.78, 5.08], "O71": [4.88, 6.12, 6.59], "O72": [7.57, 5.74, 8.59], "O73": [11.57, 9.47, 9.88], "O74": [9.75, 8.86, 0.8], "O77": [6.64, 8.69, 11.59], "O78": [1.13, 8.26, 7.42], "O80": [3.08, 2.5, 7.56], "O81": [4.05, 3.99, 5.64], "O83": [7.9, 1.46, 6.6], "O84": [5.54, 6.54, 10.83], "O86": [8.15, 3.01, 2.85], "O88": [8.15, 7.51, 2.81], "Si91": [5.74, 10.52, 7.64], "Si94": [3.82, 2.47, 6.14], "Si101": [7.85, 7.28, 8.13], "Si102": [5.21, 7.71, 0.63], "Si109": [5.33, 5.0, 5.5], "Si110": [6.57, 0.88, 5.88], "Cu111": [5.97, 7.78, 6.92]}}, {"charge": "−1", "unpaired_electrons": 0, "carriers": "on or beside the defect", "lowest_of_the_charges_tried_at_fermi_levels": "above 4.11 eV", "formation_energy_in_r2scan_ev": 5.25, "correction_included_in_hse06_ev": -0.05, "bonds_of_the_added_Cu": "O at 2.11, O at 2.14, O at 2.19, Si at 2.21, La at 3.01 Å", "unpaired_electrons_tried_in_either_method": [0], "starts": {"HSE06": 1, "r²SCAN": 18}, "largest_force_ev_per_angstrom": 0.039, "relaxed_positions_of_atoms_that_moved_over_0.15_angstrom": {"La1": [2.7, 0.54, 8.99], "La5": [11.11, 7.44, 8.68], "La7": [6.73, 10.9, 10.66], "La10": [0.87, 10.4, 6.23], "La11": [8.32, 7.03, 11.46], "La12": [9.34, 1.8, 4.49], "La13": [5.32, 5.5, 8.87], "La17": [2.18, 9.05, 9.4], "La19": [8.43, 3.79, 7.62], "O22": [7.21, 0.87, 9.57], "O23": [8.83, 7.95, 9.3], "O26": [6.52, 7.67, 4.85], "O27": [5.27, 1.76, 6.11], "O28": [7.1, 0.72, 4.35], "O30": [3.37, 7.03, 8.8], "O32": [4.93, 9.53, 6.71], "O33": [7.05, 10.02, 8.48], "O38": [3.2, 4.74, 10.11], "O39": [4.92, 1.7, 10.7], "O41": [9.36, 3.41, 9.86], "O51": [4.99, 7.35, 2.19], "O53": [6.61, 11.56, 6.63], "O55": [4.9, 11.29, 8.79], "O58": [8.99, 7.24, 6.88], "O59": [2.13, 10.81, 8.04], "O60": [1.55, 5.41, 8.05], "O61": [6.31, 3.32, 9.0], "O63": [1.24, 6.72, 10.27], "O69": [2.81, 1.71, 5.13], "O71": [4.66, 6.15, 6.52], "O72": [7.75, 5.73, 8.76], "O73": [11.55, 9.46, 9.9], "O74": [9.74, 8.87, 0.82], "O77": [6.65, 8.77, 11.62], "O78": [1.11, 8.23, 7.43], "O80": [3.11, 2.47, 7.58], "O81": [3.99, 3.94, 5.59], "O83": [7.91, 1.49, 6.59], "O84": [5.63, 6.59, 10.84], "O86": [8.14, 3.04, 2.88], "O87": [6.71, 4.53, 5.88], "O88": [8.16, 7.52, 2.81], "O90": [10.61, 5.06, 8.3], "Si91": [5.76, 10.55, 7.65], "Si94": [3.82, 2.44, 6.15], "Si101": [7.84, 7.28, 8.15], "Si102": [5.24, 7.75, 0.63], "Si109": [5.22, 5.02, 5.5], "Si110": [6.59, 0.89, 5.87], "Cu111": [6.02, 7.74, 6.98]}}]}